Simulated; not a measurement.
{"formula": "Zr3(AsO4)4(O2)2", "space_group": "P-1", "property": "surface energy and band edges", "of": {"face": "(0 0 1)", "terminations": ["O, with O at 0.64 Å and O at 0.88 Å beneath it as cut", "O, with O at 0.80 Å and AsO at 1.06 Å beneath it as cut"]}, "method": {"name": "r²SCAN on a slab, with HSE06 for the band edges that are marked so", "program": "dft"}, "notes": ["The cut breaks 2.0 As–O (1.70 Å) and 2.0 Zr–O (2.01 Å) bonds per nm², for the two new faces together.", "The slab's two sides differ, so its energy and stress are their means, and any pair of numbers is in the order of the terminations.", "The slab is bare and stoichiometric. A learned potential (PET-OMat) chose its cut and starting positions, from which r²SCAN relaxed it, with its middle held.", "The remaining notes are on the crystal's structure and ground state.", "Where the moments lie on non-metals, the gap in r²SCAN can be far narrower than a hybrid functional's.", "r²SCAN can choose the wrong magnetic order, or give one to a crystal that really has none."], "caution": "Some of these results are doubtful; see the notes after them.", "values": {"mean_surface_energy_J_per_m2": null, "ionisation_energy_eV": null, "electron_affinity_eV": null}, "structure": {"cell": {"a": 5.564, "b": 8.879, "c": 9.444, "alpha": 111.51, "beta": 90.56, "gamma": 90.64}, "sites": [["Zr", "1a", 0, 0, 0], ["Zr", "2i", 0.2748, 0.7251, 0.4235], ["As", "2i", 0.2065, 0.3115, 0.3444], ["As", "2i", 0.2393, 0.1339, 0.7073], ["O", "2i", 0.0236, 0.2626, 0.704], ["O", "2i", 0.0712, 0.6738, 0.5866], ["O", "2i", 0.182, 0.0812, 0.8601], ["O", "2i", 0.1955, 0.1546, 0.1732], ["O", "2i", 0.2363, 0.9674, 0.5506], ["O", "2i", 0.2647, 0.6471, 0.9335], ["O", "2i", 0.2856, 0.79, 0.96], ["O", "2i", 0.2869, 0.4754, 0.3074], ["O", "2i", 0.4101, 0.2716, 0.4557], ["O", "2i", 0.4905, 0.7742, 0.2637]], "relaxed_in": "r²SCAN", "starting_structure": "a calculated one from the Alexandria database", "slab": {"atoms": 81, "thickness_A": 26.4, "surface_cell": {"a": 5.56, "b": 8.88, "gamma": 90.6}}}, "ground_state": {"method": "r²SCAN", "program": "dft", "energy_above_hull_meV_per_atom": 74, "magnetic_order": "antiferromagnetic"}, "notes_on_the_results": {"notes": ["The slab, or the cell that it's set against, may not have kept the crystal's state of spins and orbitals, since the slab has under a quarter of that cell's gap. So its figures are unreliable, and none is given as a value."], "on_the_method": {"known_error": "None applies, since it gives no value."}}, "run_times": {"this_property": ["The learned potential PET-OMat, first guess at the structure, which DFT may not use (27 atoms): 17 s on 4 vCPUs (AMD EPYC).", "The learned potential PET-OMat, screening and relaxations of candidate slabs, 4 runs: from 2.5 min (at most 96 atoms, 1 face) to 11 min (at most 96 atoms, 13 faces) on 16 vCPUs, summing to 26 min.", "r²SCAN relaxation in a fixed cell, 9 runs (spin-polarised, cell with vacuum): from 2.7 min (54 atoms, 6 k-points, 13 steps) to 28 min (135 atoms, 9 k-points, 11 steps) on 16 vCPUs, summing to 1.9 h.", "r²SCAN single point, 20 runs (spin-polarised): from 27 s (27 atoms, 90 k-points) to 46 min (81 atoms, 70 k-points, cell with vacuum) on 16 vCPUs, summing to 2.2 h.", "r²SCAN single point with band energies, 5 runs (spin-polarised): from 10 s (27 atoms, 16 k-points, bands at 1 k-point) to 19 min (135 atoms, 9 k-points, bands at 14 k-points, cell with vacuum) on 16 vCPUs, summing to 41 min.", "HSE06 single point, 5 runs (spin-polarised): from 55 s (27 atoms, 16 k-points) to 13 min (81 atoms, 4 k-points, cell with vacuum) on 16 vCPUs, summing to 41 min.", "Together these used 94 vCPU-hours.", "These runs were for 5 cuts of its faces together."]}}